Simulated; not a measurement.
{"formula": "Mg2NiRh5B2", "space_group": "P4/mbm", "property": "plasma frequency and Fermi velocity", "method": {"name": "r²SCAN", "program": "The DFT code and BoltzTraP2 26.3.1", "known_error": "In our tests on 28 metals, its plasma frequencies missed the measured ones by 13% in the median and were mostly too high, most of all in the magnets Fe and FeSn, at 1.7 and 2.6 times the measured."}, "notes": ["BoltzTraP2 interpolated the bands from 576 irreducible k-points. The sums over the Fermi surface are at 300 K, without spin–orbit coupling. The plasma frequency is Drude's, unscreened. All electrons are taken to have one mean free path λ, which isn't calculated. Correlations that make electrons heavier are left out.", "These are the figures of the magnetic order that is given, and can change much with that order.", "The remaining notes are on the crystal's structure and ground state.", "r²SCAN can give a metal moments that are too large, or that the real one lacks, and can choose the wrong order."], "structure": {"cell": {"a": 9.284, "c": 2.889}, "sites": [["Mg", "4g", 0.1763, 0.6763, 0], ["Ni", "2a", 0, 0, 0], ["Rh", "2c", 0, 0.5, 0.5], ["Rh", "8j", 0.0708, 0.2142, 0.5], ["B", "4g", 0.3728, 0.8728, 0]], "relaxed_in": "r²SCAN", "starting_structure": "a calculated one from the Materials Cloud three-dimensional crystals database, as copied in the data set Massive Atomic Diversity"}, "values": {"plasma_frequency_eV": 4.18, "rms_fermi_velocity_1e5_m_per_s": 4.75, "resistivity_times_mean_free_path_1e-16_ohm_m2": 14.8, "lowest_plasma_frequency_eV": 2.66, "highest_plasma_frequency_eV": 6.18, "resistivity_times_mean_free_path_along_best_axis_1e-16_ohm_m2": 7.19, "resistivity_times_mean_free_path_along_worst_axis_1e-16_ohm_m2": 31.6, "spin_polarisation_of_current_percent": 13}, "ground_state": {"method": "r²SCAN", "program": "dft", "energy_above_hull_meV_per_atom": 0, "magnetic_order": "ferromagnetic"}, "notes_on_the_results": {"notes": ["The plasma frequency is 2.66 eV in the ab plane and 6.18 along c, with a root mean square of 4.18.", "The resistivity times λ is 31.6 × 10⁻¹⁶ Ω m² in the ab plane and 7.19 along c, with a harmonic mean of 14.8.", "The mean plasma frequency is 3.15 eV for the majority spin and 2.75 eV for the minority spin, which add in squares. In these sums the two spins have 0.17 and 0.20 states per eV and atom, with root-mean-square velocities of 5.27 and 4.26 × 10⁵ m/s. With one relaxation time, the current's spin polarisation is 13%, in favour of the majority spin."]}, "run_times": {"this_property": ["r²SCAN single point with band energies, 8 runs (20 atoms, 352 k-points, spin-polarised): from 28 s (bands at 45 k-points) to 65 s (bands at 320 k-points) on 16 vCPUs (AMD EPYC), summing to 6.8 min.", "BoltzTraP2, band interpolation and Boltzmann transport, 4 runs (20 atoms, 32 bands): from 8 s (102 irreducible k-points) to 11 s (576 irreducible k-points) on 4 vCPUs (Intel Xeon), summing to 40 s.", "Together these used 1.8 vCPU-hours."]}}